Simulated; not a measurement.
{"formula": "Ba2HfO4", "space_group": "I4/mmm", "property": "band gap under pressure", "method": {"name": "r²SCAN, from cells of slightly less and more volume with the shape and atoms relaxed, at 0 K", "program": "dft", "known_error": "In our tests of r²SCAN on nine mostly stiff crystals without moments, the gap's dE/d ln V was on average 1.0 eV from the measured one and its dE/dP 7 meV per GPa, though a soft crystal's error per GPa can be many times that."}, "notes": ["The slopes leave out spin–orbit coupling, which can change them.", "The remaining notes are on the crystal's structure and ground state.", "The gap in r²SCAN is typically 20 to 30% too narrow, by our tests."], "caution": "Some of these results are doubtful; see the notes after them.", "values": {"gap_slope_with_pressure_meV_per_GPa": -6.5, "gap_slope_with_log_volume_eV": 0.77, "least_direct_gap_slope_with_log_volume_eV": 0.32, "hydrostatic_bulk_modulus_GPa": 119}, "structure": {"cell": {"a": 4.167, "c": 13.482}, "sites": [["Ba", "4e", 0, 0, 0.3523], ["Hf", "2a", 0, 0, 0], ["O", "4c", 0, 0.5, 0], ["O", "4e", 0, 0, 0.1561]], "relaxed_in": "r²SCAN", "starting_structure": "a calculated one from the Materials Project"}, "ground_state": {"method": "r²SCAN", "program": "dft", "energy_above_hull_meV_per_atom": 0, "band_gap_eV": 3.84, "band_gap_with_spin_orbit_eV": 3.83, "magnetic_order": "none"}, "notes_on_the_results": {"notes": ["With 2% less and more volume (steps of 0.02 in ln V), and the shape and atoms relaxed, the pressure changes by +2.51 and −2.26 GPa, which is a bulk modulus of 119 GPa. Each 1% of volume changes a by 0.31% and c by 0.39%.", "The r²SCAN gap changes by −16 meV when squeezed and by +15 meV when stretched, so dE/d ln V is 0.77 eV and dE/dP is −6.5 meV per GPa.", "The least direct gap changes by −6 meV when squeezed and by +6 meV when stretched, so its dE/d ln V is 0.32 eV and its dE/dP is −2.6 meV per GPa.", "A slope of under 1 eV in the volume is within the method's error, so even its sign is unsure."]}, "run_times": {"this_property": ["r²SCAN relaxation in a fixed cell, 5 runs (7 atoms, 400 k-points): from 14 s (4 steps) to 52 s (5 steps) on 4 vCPUs (AMD EPYC), summing to 1.9 min.", "r²SCAN single point with band energies, 3 runs (7 atoms, 72 k-points, bands at 41 k-points): 3 to 6 s each on 4 vCPUs (AMD EPYC), summing to 13 s.", "Together these used 8.5 vCPU-minutes."]}}